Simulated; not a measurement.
{"film": "Ir", "face": "Ir(211)", "precursor": "Ir(acac)3", "co_reactants": ["SiH4"], "abbreviations": {"Hacac": "acetylacetone (enol), C5H8O2", "acac": "acetylacetonate, C5H7O2"}, "about": "A calculated cycle of thermal atomic layer deposition (ALD), in growth on one face of the film itself, so it says nothing of nucleation on another material. Its values are calculated, and use a measurement only where they say so. The precursor and the process may never have been tried, and volatility wasn't calculated. * marks an adsorbed species, (g) a gas and (s) a solid. Formulas show which atoms are joined, and no multiple bonds.", "caveat": "In rev-vdW-DF2's tests of this slab with Cl, CO and an adatom, a finer k-mesh than the energies' moved an energy of adsorption by up to 0.008 eV (0.4%), a wider cell (where the site was the same) by 0.009 eV (0.5%), and more held layers by 0.02 eV (1.2%), where the percentages are of those energies' mean size.", "series": ["Thermal ALD on Ir(211) with SiH4, in which the metal's precursor changes", "Thermal ALD on Ir(211) from Ir(acac)3, in which the co-reactant changes", "Thermal ALD from Ir(acac)3 and SiH4, in which the film or its face changes"], "conditions": "Ir(acac)3 at 10 Pa for 2 s, then SiH4 at 100 Pa for 10 s, each followed by 5 s in vacuum.", "method": {"slab": "The slab was cut from the crystal at rev-vdW-DF2's lattice (a = 3.859 Å), and is 8.5 Å thick, with its lowest 50% of atoms held. It has (111) terraces three atoms wide, between (100) steps.", "dft": "Plane-wave PAW DFT in our DFT code. Each adsorbed fragment and each step was calculated alone on a slab about 11 to 14 Å wide. Learned potentials proposed poses and paths, and rev-vdW-DF2 gave the structures and the adsorbates' harmonic vibrations. r²SCAN+rVV10, optB88-vdW and RPBE are single points on those. optB88-vdW is close kin to rev-vdW-DF2, so their agreement shows little. RPBE has no dispersion, and can leave a molecule unbound on those structures, which acts as a false barrier to its landing, so its kinetics means little for bulky precursors.", "network": "The steps were listed by rule: the loss of each ligand, the scissions of small fragments, chosen transfers of H and of ligands, and the ways to volatile products. A step outside that list may be faster. A metal complex or silane that any of our cycles doses is taken only in the pose in which it lands, even where a step makes it on the face. Some have a form that is lower by 0.2 to about 2 eV, so such a step can be far too slow. A larger ligand breaks down only by the one or two routes that a rough search with the learned potential PET-MAD found easiest, and takes H in one order. That choice matters: for one Ru precursor, adding other cycles' carbon fragments cut the growth 7 to 600 times, and the precursor's own deposition thousands of times.", "rates": "Harmonic transition-state theory, on the adsorbates' own modes less a saddle's lowest, with those under 50 cm⁻¹ raised to that, and ideal gases with their full entropy. There's no tunnelling, and equivalent paths count once. Diffusion and a molecule's landing in its adsorbed state are assumed to have no barrier. An atom joins or leaves a solid, with no barrier, as a bare adatom. On a flat face a lone one usually lies well above the solid, so the last ligand may leave more easily at a real step or island. A metal atom can also do so with one of the face's O, as at a kink, and in a further run with one halogen. Either can give etching, which may or may not be real. Where DFT's layers of a compound film's own elements, or of Al or Zn, gather into islands, atoms also pass straight between those and the solids, which can speed etching as well as growth, though a step's values are a lone adatom's. Other atoms first have to leave theirs.", "simulation": "Our own mean-field rate equations, with 15 sites a nm² and nothing fitted to measurements, ran from the clean face for up to 100 cycles. Residues can go on building up for thousands, so even a growth that isn't marked as still changing may later fall, or stop. By-products never return, one with a metal, Si or B but no C or H leaves no faster than its vapour pressure in that functional allows (where it isn't also a reactant, and the calculated solids and 100 Pa of O2 can make it up; RPBE's is often many powers of ten above the others', and can give false etching), and the face keeps its structure. In a cycle, residues stay on top and block the face, and a solid that their chemical potentials favour is only noted. The precursor was also run by itself, on the steps that all its cycles on this face share, and once more with its metal's carbides, nitrides, oxides and phosphides free to grow and one atomic layer of the film within reach. Any carbon of its own can also become graphite, with no barrier, in a third such run, and in no other. In those three its own O, and its N except on a nitride, are crowded as its other fragments are. No other solid has a surface of its own, so the model can miss the growth of an oxide that ends a real window. The cycles ended sooner only where they repeated exactly, or were very slow to integrate. Any others are marked as still changing if their deposit varied by over 5% plus 0.005 atoms a nm² in the last 30, unless they swing. A swing's mean can depend on the time steps. Si or B that nothing takes up stays adsorbed, so its dose limits itself by assumption. Bare foreign adatoms that are under 1e-20 a site name no solid, unless the face also holds islands of them, or bare carbon chains.", "crowding": "A fragment's binding weakens as in DFT's layers of it, or of one with the same two or more atoms other than H, and steeply beyond the densest, which a small cell can make too sharp for a large ligand. Any other, and NH3, is raised by the layer's spreading pressure times its van der Waals footprint, and if it's volatile by at most its binding. Any attraction in DFT's layers is left out, unless single atoms gather into islands. A gas with a calculated vapour pressure counts as volatile above 1e-4 Pa, a sharp switch that can itself start or stop the growth. Only this cycle's own layers lend their curves, so another cycle on this face may crowd the same fragment differently. A molecule that may lie on top of the layer takes almost no room, so one that evaporates slowly can pile up past a layer. A metal complex's saddle is raised as its reactants are, and any other by the mean of its two sides. There are no hydrogen bonds between unlike species, so NH3 and H2O are hindered too much. In 5678 of our rev-vdW-DF2 calculations of a fragment or a saddle in a layer of another, made after this rule was chosen, the mean rise was 0.52 eV, and 0.80 eV by this rule, whose mean error was 0.50 eV (77% of the rises' mean size). 40% of those layers were of O, CO, Cl or F, and 75% on pure metals. A full layer can jam, since a step's products need their whole size in it, which can give a false lack of growth. Growth can be very sensitive to those sizes: making one residue 7% smaller cut one cycle's a hundredfold, and giving fragments that differ only in H their own sizes, in place of one, moved some onsets by over 200 K, in several functionals alike. The model also assumes that H crowds only H, that bare metal atoms crowd only each other, that a co-reactant's own O, N, halogen, Si, B, Al or Zn species crowd only each other (but for O beside a halide or oxide precursor), and that all the rest crowd each other. In DFT's layers those groups do crowd each other. The assumption stands in for a real layer's defects and for reactions on top of it, so the groups' amounts can add up to more than a real face holds. One further run has a single group. Where a layer was calculated in two cells, and its lone fragment binds more strongly in the wider one than in the narrower, that gain is left out, as is any smaller repulsion."}, "checks_against_measurements": ["This model missed our pass mark against published processes (70% of each outcome right, and temperatures within 50 K, better than guessing their median and 75% in order). So did an earlier version, whose cases guided its changes. It ran at its own doses, on flat faces, and is fitted to no case, but wasn't built blind to any. Growth counted, self-limited or not, at any temperature that the paper tried, unless one foreign solid stayed favoured. The figures are rev-vdW-DF2's. Its new cases are too few for a pass. Of 6 processes that grew the metal, it grew it in 3, but all of those are just old cases with one more dose. In 6 that grew an oxide or a nitride, it grew no metal, but nothing else either. For 7 precursors, its temperatures of decomposition were a mean 219 K from the published ones (42% of the absolute temperature; +162 K with its sign), or 120 K (23%; +40 K) if their carbon can become graphite, against 85 K for guessing their median. Many of the published ones are only upper bounds, and one is disputed. On the old cases, which are no test of the changes, it grew the metal in 19 of the 24 that did (RPBE in 4, and rev-vdW-DF2 in 2 if every adsorbate crowds every other), and wrongly in 3 of the 11 that didn't. It was off by 78 K (16%; +58 K) in 18 lowest reported temperatures of growth, against 47 K for guessing, and by 267 K (50%; +255 K) in 8 of decomposition, or 126 K (24%; +37 K) with graphite, against 86 K. Temperatures outside 50 to 650 °C count as those ends, and without graphite 9 of the 15 precursors didn't decompose below 650 °C. Most of the processes that grew the metal burn the ligands of Ru, Rh or Ir, and none confirms the model's growth from a chloride, or of a silicide or an aluminide.", "Against the tabulated enthalpies of 26 whole reactions of 12 precursors (halides, carbonyls and RuO₄), for each molecule of precursor, the mean absolute error was 1.57 eV (47% of the mean size) in rev-vdW-DF2, 1.59 (47%) in r²SCAN+rVV10, 1.94 (57%) in optB88-vdW and 1.76 (52%) in RPBE. Every one was too far uphill in every method, so the methods' spread doesn't show this error. VASP repeated three of them in all but RPBE, and was a further 0.05 to 0.36 eV uphill (2% to 13% of the error). In rev-vdW-DF2, 93 differences between them of over 0.3 eV (5.1 on average) were 15% off, and 95% had the right sign. So rev-vdW-DF2 missed our pass mark (0.5 eV and 15%). For 3 that burn two precursors' ligands, the mean absolute error was 5.53 eV (8.9% of the mean size) in rev-vdW-DF2, 4.46 (7.1%) in r²SCAN+rVV10, 5.67 (9.1%) in optB88-vdW and 4.88 (7.8%) in RPBE. So rev-vdW-DF2 missed our pass mark (the same).", "Against 15 barriers of small molecules on Ru, Rh, Ir and NiAl, derived from measurements (three are those of functionals that match molecular beams, one of them RPBE), the mean absolute error was 0.41 eV (46% of the mean size) in rev-vdW-DF2, 0.50 (55%) in r²SCAN+rVV10, 0.35 (39%) in optB88-vdW and 0.16 (18%) in RPBE. On average rev-vdW-DF2 put the 7 from the gas 0.56 eV (77%) too low, the 5 splittings on the surface 0.29 eV (31%) too low and the 3 recombinations 0.28 eV (22%) too high. In rev-vdW-DF2, 29 differences between them of over 0.2 eV (0.87 on average) were 58% off, and 86% had the right sign. So rev-vdW-DF2 missed our pass mark (0.2 eV and 25%, with differences under 50% off and 85% right in sign). RPBE met it. Trends between faces are barely tested. No measured case had a halogen, a precursor or a large ligand, or was on Mo or a silicide.", "Against 9 binding energies of H, O and small molecules on Ru, Rh and Ir, derived from measurements, the mean absolute error was 0.33 eV (29% of the mean size) in rev-vdW-DF2, 0.49 (43%) in r²SCAN+rVV10, 0.33 (29%) in optB88-vdW and 0.29 (25%) in RPBE. In rev-vdW-DF2, all of them were too strong. RPBE's error is mostly that of NH₃ and two alkanes, which it binds too weakly or not at all. In rev-vdW-DF2, 7 differences between them of over 0.2 eV (0.61 on average) were 25% off, and 100% had the right sign. So rev-vdW-DF2 missed our pass mark (0.2 eV and 25%, with differences under 50% off and 85% right in sign). Trends between faces are barely tested. No measured case had a halogen, a precursor or a large ligand, or was on Mo or a compound."], "this_network": {"fragments": 68, "steps": {"with a saddle": 91, "with no saddle on their lowest proposed path": 3, "with an estimated top": 2, "dropped, since a fragment of theirs falls apart by itself": 2}, "layers": 13}, "how_steps_are_given": "Each functional's list is the reaction energy and the barrier (electronic, in eV), and log10 of the rate constant per second at 200, 300 and 400 °C. All are for the bare face, and count from reactants that lie apart, so crowding changes them. A rate is the constant times each reactant's coverage, and a landing's is for one site at its dose's pressure. The bonds and the prefactor are rev-vdW-DF2's, and the prefactor goes with the electronic barrier at 300 °C. The lists of fastest steps rank only scissions, chosen transfers and desorption, and not additions or most other reverse steps, which may be faster.", "cycle": {"simulation": "rev-vdW-DF2's at 400 °C", "outcome": "no growth of Ir, with solid Ir3Si5 favoured", "route": "A closed route for one unit of film, which doesn't run at any useful rate. It's pieced together from the commonest steps in any of that simulation's cycles, with a preference for taking up a co-reactant and for ordinary by-products.", "net": {"reaction": "Ir(acac)3(g) + 3/2 SiH4(g) → Ir(s) + 3/2 SiH3OC(CH3)(CHC(CH3)(O))(g) + 3/2 Hacac(g)", "electronic energy, and free energy at 200, 300 and 400 °C with each gas at 1 bar, in eV": {"rev-vdW-DF2": [-1.61, -2.31, -2.47, -2.62], "r²SCAN+rVV10": [-1.54, -2.24, -2.4, -2.55], "optB88-vdW": [-1.34, -2.04, -2.2, -2.35], "RPBE": [-1.73, -2.43, -2.59, -2.75]}, "agreement": "The functionals agree on the sign at 300 °C, where they differ by up to 0.39 eV, or 16% of its mean size.", "by_other_methods": {"about": "Enthalpy at 298 K, partly from measurement. The gases and the solid's free atoms are in each method, in Gaussians, with rev-vdW-DF2's vibrations. The atoms condense by their elements' measured enthalpies of sublimation (CRC Handbook, 2000), and a compound forms from its elements in rev-vdW-DF2. It has no spin–orbit coupling, whose lowering of a heavy atom would put deposition further downhill. No rate or simulation uses it. Against the tabulated enthalpies of 12 reductions of gaseous halides and oxides by H₂, the mean absolute error was 0.46 eV (20% of the mean size) in ωB97M-V, 0.55 (23%) in ωB97M(2) and 0.35 (15%) in CCSD(T). So ωB97M-V missed our pass mark (0.5 eV and 15%). On the 26 reactions by which the slabs' methods were checked, the mean absolute error was 0.72 eV (21% of the mean size) in ωB97M-V, 0.85 (25%) in ωB97M(2) and 0.32 (9.4%) in CCSD(T). On the 3 that burn ligands, the mean absolute error was 1.68 eV (2.7% of the mean size) in ωB97M-V, 1.68 (2.7%) in ωB97M(2) and 0.32 (2.1%) in CCSD(T) (on the 1 that gave a value). No scored case had Rh or Ir.", "enthalpy_at_25_°C_eV": {"ωB97M-V": -1.5, "ωB97M(2)": -0.77}}}, "doses": [{"dose": "Ir(acac)3", "sum": "Ir(acac)3(g) + 3/2 Si* + 6 H* → Ir(s) + 3/2 SiH3OC(CH3)(CHC(CH3)(O))(g) + 3/2 Hacac(g)", "steps": [{"step": "Ir(acac)3(g) → Ir(acac)3*", "rev-vdW-DF2": [-3.22, 0.0, 3.6, 3.5, 3.5], "r²SCAN+rVV10": [-3.99, 0.0, 3.6, 3.5, 3.5], "optB88-vdW": [-3.32, 0.0, 3.6, 3.5, 3.5], "RPBE": [-0.34, 0.0, -1.5, -2.0, -2.4]}, {"step": "Ir(acac)3* → Ir(CH3C(O)CC(CH3)O)(acac)2* + H*", "rev-vdW-DF2": [-1.62, 0.65, 6.8, 7.7, 8.3], "r²SCAN+rVV10": [-1.89, 0.43, 9.2, 9.6, 10.0], "optB88-vdW": [-1.47, 0.77, 5.5, 6.7, 7.4], "RPBE": [-0.4, 1.73, -4.7, -1.8, 0.3], "bonds_at_the_saddle": "C–H 1.43 Å", "log10_prefactor": 13.4}, {"step": "Ir(CH3C(O)CC(CH3)O)(acac)2* → Ir(acac)2* + CH3C(O)CC(CH3)O*", "rev-vdW-DF2": [-2.15, 0.33, 10.1, 10.6, 10.9], "r²SCAN+rVV10": [-2.28, 0.32, 10.2, 10.7, 11.0], "optB88-vdW": [-1.93, 0.43, 9.0, 9.7, 10.2], "RPBE": [-2.61, 0.32, 10.1, 10.6, 11.0], "bonds_at_the_saddle": "Ir–O 3.10 Å", "log10_prefactor": 13.5}, {"step": "Ir(acac)2* → Ir(acac)* + acac*", "rev-vdW-DF2": [-0.45, 0.56, 7.2, 8.2, 9.0], "r²SCAN+rVV10": [-0.45, 0.6, 6.7, 7.8, 8.6], "optB88-vdW": [-0.4, 0.45, 8.3, 9.2, 9.8], "RPBE": [-0.79, 0.57, 7.0, 8.1, 8.8], "bonds_at_the_saddle": "Ir–O 3.47 Å", "log10_prefactor": 13.1}, {"step": "Ir(acac)* + H* → Ir* + Hacac*", "note": "Its top is the highest of several saddles.", "rev-vdW-DF2": [0.44, 1.35, -0.9, 1.6, 3.3], "r²SCAN+rVV10": [0.55, 1.5, -2.5, 0.3, 2.2], "optB88-vdW": [0.43, 1.34, -0.8, 1.6, 3.4], "RPBE": [0.46, 1.54, -3.0, -0.1, 1.8], "bonds_at_the_saddle": "Ir–O 2.08 Å, O–H 1.37 Å", "log10_prefactor": 13.4}, {"step": "CH3C(O)CC(CH3)O* + H* → acac*", "rev-vdW-DF2": [0.38, 0.94, 3.1, 4.9, 6.1], "r²SCAN+rVV10": [0.44, 1.02, 2.3, 4.2, 5.5], "optB88-vdW": [0.37, 0.94, 3.1, 4.9, 6.1], "RPBE": [0.48, 0.99, 2.5, 4.4, 5.7], "bonds_at_the_saddle": "C–H 1.49 Å", "log10_prefactor": 13.1}, {"step": "acac* + H* → Hacac*", "times": "1/2", "rev-vdW-DF2": [0.59, 1.29, -0.5, 1.8, 3.5], "r²SCAN+rVV10": [0.67, 1.4, -1.7, 0.9, 2.7], "optB88-vdW": [0.58, 1.32, -0.8, 1.6, 3.3], "RPBE": [0.67, 1.44, -2.1, 0.5, 2.4], "bonds_at_the_saddle": "O–H 1.33 Å", "log10_prefactor": 13.2}, {"step": "Hacac* → Hacac(g)", "times": "3/2", "rev-vdW-DF2": [2.29, 2.29, -4.8, -0.7, 2.2], "r²SCAN+rVV10": [2.76, 2.76, -9.8, -4.8, -1.4], "optB88-vdW": [2.27, 2.27, -4.5, -0.5, 2.4], "RPBE": [0.8, 0.8, 11.1, 12.4, 13.1], "log10_prefactor": 19.5}, {"step": "Si* + H* → SiH*", "times": "3/2", "rev-vdW-DF2": [0.36, 0.62, 6.4, 7.6, 8.4], "r²SCAN+rVV10": [0.36, 0.65, 6.1, 7.3, 8.2], "optB88-vdW": [0.31, 0.59, 6.7, 7.8, 8.6], "RPBE": [0.31, 0.6, 6.6, 7.7, 8.5], "bonds_at_the_saddle": "Si–H 1.59 Å", "log10_prefactor": 13.0}, {"step": "acac* + SiH* → SiHOC(CH3)(CHC(CH3)(O))*", "times": "3/2", "rev-vdW-DF2": [0.57, 1.09, 1.3, 3.3, 4.7], "r²SCAN+rVV10": [0.69, 1.25, -0.4, 1.9, 3.5], "optB88-vdW": [0.43, 1.0, 2.2, 4.1, 5.4], "RPBE": [0.79, 1.3, -1.0, 1.4, 3.1], "bonds_at_the_saddle": "O–Si 2.16 Å", "log10_prefactor": 12.9}, {"step": "SiHOC(CH3)(CHC(CH3)(O))* + 2 H* → SiH3OC(CH3)(CHC(CH3)(O))*, with no saddle by assumption", "times": "3/2", "note": "Many starts of SiH3OC(CH3)(CHC(CH3)(O))* fell apart as they relaxed on the learned potential PET-MAD, so the simulation lets it split and rejoin with no saddle, beside any path that has one. DFT didn't test that.", "reaction_energy_eV": {"rev-vdW-DF2": 2.98, "r²SCAN+rVV10": 3.36, "optB88-vdW": 2.75, "RPBE": 2.8}}, {"step": "SiH3OC(CH3)(CHC(CH3)(O))* → SiH3OC(CH3)(CHC(CH3)(O))(g)", "times": "3/2", "rev-vdW-DF2": [2.82, 2.82, -10.5, -5.3, -1.8], "r²SCAN+rVV10": [3.33, 3.33, -15.9, -9.8, -5.6], "optB88-vdW": [2.8, 2.8, -10.3, -5.2, -1.6], "RPBE": [1.03, 1.03, 8.5, 10.4, 11.6], "log10_prefactor": 19.4}, {"step": "Ir* → Ir(s)", "reaction_energy_eV": {"rev-vdW-DF2": -0.52, "r²SCAN+rVV10": -0.51, "optB88-vdW": -0.49, "RPBE": -0.47}}]}, {"dose": "SiH4", "sum": "3/2 SiH4(g) → 3/2 Si* + 6 H*", "steps": [{"step": "SiH4(g) → SiH2* + 2 H*", "times": "3/2", "note": "No minimum was found for SiH4*, whose pieces stand for it.", "rev-vdW-DF2": [-3.43, 0.0, 5.2, 5.1, 5.1], "r²SCAN+rVV10": [-3.93, 0.0, 5.2, 5.1, 5.1], "optB88-vdW": [-3.25, 0.0, 5.2, 5.1, 5.1], "RPBE": [-2.74, 0.0, 5.2, 5.1, 5.1]}, {"step": "SiH2* → SiH* + H*", "times": "3/2", "rev-vdW-DF2": [-1.74, 0.06, 12.1, 12.2, 12.3], "r²SCAN+rVV10": [-2.03, 0.05, 12.3, 12.3, 12.4], "optB88-vdW": [-1.54, 0.11, 11.6, 11.8, 11.9], "RPBE": [-1.61, 0.14, 11.4, 11.6, 11.7], "bonds_at_the_saddle": "Si–H 1.55 Å", "log10_prefactor": 12.8}, {"step": "SiH* → Si* + H*", "times": "3/2", "rev-vdW-DF2": [-0.36, 0.26, 10.7, 11.1, 11.4], "r²SCAN+rVV10": [-0.36, 0.29, 10.4, 10.8, 11.2], "optB88-vdW": [-0.31, 0.29, 10.4, 10.9, 11.2], "RPBE": [-0.31, 0.3, 10.3, 10.8, 11.1], "bonds_at_the_saddle": "Si–H 1.59 Å", "log10_prefactor": 13.4}]}]}, "competing_reactions": {"fastest_steps_of_each_reactant_and_ligand": {"Ir(acac)3*": [{"step": "Ir(acac)3* → Ir(CH3C(O)CC(CH3)O)(acac)2* + H*", "values": "as above"}, {"step": "Ir(acac)3* → Ir(acac)2* + acac*", "note": "Its top is the highest of several saddles.", "rev-vdW-DF2": [-3.38, 1.22, 1.1, 3.3, 4.9], "r²SCAN+rVV10": [-3.73, 1.22, 1.1, 3.3, 4.9], "optB88-vdW": [-3.03, 1.21, 1.3, 3.4, 4.9], "RPBE": [-2.54, 1.51, -2.0, 0.7, 2.7], "bonds_at_the_saddle": "Ir–O 2.03 Å", "log10_prefactor": 14.0}, {"step": "Ir(acac)3* + H* → Ir(acac)2* + Hacac*", "note": "Its top isn't a converged saddle, but is held where a learned potential's was.", "rev-vdW-DF2": [-2.79, 2.12, -7.9, -4.0, -1.3], "r²SCAN+rVV10": [-3.06, 2.26, -9.3, -5.2, -2.3], "optB88-vdW": [-2.45, 2.12, -7.8, -3.9, -1.2], "RPBE": [-1.86, 2.52, -12.1, -7.5, -4.3], "log10_prefactor": 14.7}, {"step": "Ir(acac)3* → Ir(acac)3(g)", "rev-vdW-DF2": [3.22, 3.22, -12.7, -6.7, -2.6], "r²SCAN+rVV10": [3.99, 3.99, -20.8, -13.5, -8.3], "optB88-vdW": [3.32, 3.32, -13.8, -7.6, -3.3], "RPBE": [0.34, 0.34, 13.0, 13.1, 13.1], "log10_prefactor": 21.6}], "acac*": [{"step": "acac* → CH3C(O)CC(CH3)O* + H*", "rev-vdW-DF2": [-0.38, 0.55, 8.3, 9.2, 9.8], "r²SCAN+rVV10": [-0.44, 0.57, 8.1, 9.0, 9.7], "optB88-vdW": [-0.37, 0.57, 8.2, 9.1, 9.7], "RPBE": [-0.48, 0.51, 8.8, 9.6, 10.1], "bonds_at_the_saddle": "C–H 1.49 Å", "log10_prefactor": 14.1}, {"step": "acac* → CH3C(CH)O* + CH3CO*", "rev-vdW-DF2": [-0.55, 0.65, 6.5, 7.7, 8.5], "r²SCAN+rVV10": [-0.6, 0.68, 6.2, 7.4, 8.3], "optB88-vdW": [-0.56, 0.64, 6.7, 7.8, 8.6], "RPBE": [-0.72, 0.66, 6.5, 7.6, 8.5], "bonds_at_the_saddle": "C–C 2.10 Å", "log10_prefactor": 13.4}]}, "the_precursor_alone": {"about": "One dose and purge of the precursor on the clean face at 400 °C, in rev-vdW-DF2's simulation.", "gases_given_off_less_taken_up_per_nm2": {"H2(g)": 8.7, "CO(g)": 5.0, "Ir(acac)3(g)": -0.83}, "left_on_each_nm2": {"C2*": 3.7}, "one_of_its_routes": "Ir(acac)3(g) → Ir(s) + 6 CO(g) + 21/2 H2(g) + 9/2 C2*", "steps": [{"step": "Ir(acac)3(g) → Ir(acac)3*", "values": "as above"}, {"step": "Ir(acac)3* → Ir(CH3C(O)CC(CH3)O)(acac)2* + H*", "values": "as above"}, {"step": "Ir(CH3C(O)CC(CH3)O)(acac)2* → Ir(acac)2* + CH3C(O)CC(CH3)O*", "values": "as above"}, {"step": "Ir(acac)2* → Ir(acac)* + acac*", "values": "as above"}, {"step": "Ir(acac)* → Ir(CH3C(O)CC(CH3)O)* + H*", "rev-vdW-DF2": [-0.35, 0.76, 6.5, 7.7, 8.6], "r²SCAN+rVV10": [-0.42, 0.81, 5.9, 7.3, 8.2], "optB88-vdW": [-0.22, 0.8, 6.1, 7.4, 8.3], "RPBE": [-0.04, 0.56, 8.6, 9.5, 10.1], "bonds_at_the_saddle": "C–H 1.51 Å", "log10_prefactor": 14.4}, {"step": "Ir(CH3C(O)CC(CH3)O)* → Ir* + CH3C(O)CC(CH3)O*", "note": "Its lowest proposed path only rose, with no saddle, so the barrier is a lower bound for that path.", "rev-vdW-DF2": [-0.19, 0.52, 6.5, 7.5, 8.3], "r²SCAN+rVV10": [-0.13, 0.63, 5.4, 6.6, 7.5], "optB88-vdW": [-0.3, 0.39, 7.9, 8.7, 9.3], "RPBE": [-0.65, 0.05, 11.5, 11.7, 11.8], "log10_prefactor": 12.2}, {"step": "acac* → CH3C(O)CC(CH3)O* + H*", "values": "as above"}, {"step": "CH3C(O)CC(CH3)O* → CH3C(O)CC(CH2)O* + H*", "times": "3", "rev-vdW-DF2": [-0.12, 0.86, 4.5, 5.8, 6.7], "r²SCAN+rVV10": [-0.32, 0.89, 4.1, 5.5, 6.5], "optB88-vdW": [0.01, 0.89, 4.2, 5.6, 6.6], "RPBE": [0.61, 1.15, 1.4, 3.2, 4.6], "bonds_at_the_saddle": "C–H 1.93 Å", "log10_prefactor": 13.4}, {"step": "CH3C(O)CC(CH2)O* → CH3C(O)CC(CH)O* + H*", "times": "3", "rev-vdW-DF2": [-0.3, 0.63, 7.4, 8.3, 9.0], "r²SCAN+rVV10": [-0.48, 0.54, 8.4, 9.1, 9.7], "optB88-vdW": [-0.16, 0.77, 5.9, 7.1, 8.0], "RPBE": [-0.13, 0.81, 5.5, 6.8, 7.7], "bonds_at_the_saddle": "C–H 1.43 Å", "log10_prefactor": 13.9}, {"step": "CH3C(O)CC(CH)O* → CH2C(O)CC(CH)O* + H*", "times": "3", "rev-vdW-DF2": [-0.44, 0.71, 6.0, 7.1, 7.9], "r²SCAN+rVV10": [-0.49, 0.65, 6.6, 7.6, 8.3], "optB88-vdW": [-0.41, 0.79, 5.1, 6.3, 7.2], "RPBE": [-0.4, 0.91, 3.8, 5.3, 6.3], "bonds_at_the_saddle": "C–H 1.37 Å", "log10_prefactor": 13.3}, {"step": "CH2C(O)CC(CH)O* → CH2C(O)CCO* + CH*", "times": "3", "rev-vdW-DF2": [-0.09, 1.33, 0.4, 2.8, 4.5], "r²SCAN+rVV10": [-0.07, 1.38, -0.2, 2.3, 4.1], "optB88-vdW": [-0.05, 1.35, 0.2, 2.6, 4.3], "RPBE": [-0.26, 1.31, 0.6, 3.0, 4.6], "bonds_at_the_saddle": "C–C 2.25 Å", "log10_prefactor": 14.5}, {"step": "CH2C(O)CCO* → CHC(O)CCO* + H*", "times": "3", "rev-vdW-DF2": [-0.11, 0.64, 8.2, 9.2, 9.9], "r²SCAN+rVV10": [-0.22, 0.67, 7.8, 8.9, 9.6], "optB88-vdW": [-0.02, 0.67, 7.8, 8.9, 9.6], "RPBE": [-0.21, 0.47, 10.0, 10.7, 11.2], "bonds_at_the_saddle": "C–H 1.48 Å", "log10_prefactor": 14.8}, {"step": "CHC(O)CCO* → CHC(C)O* + CO*", "times": "3", "rev-vdW-DF2": [-1.73, 0.51, 8.3, 9.2, 9.9], "r²SCAN+rVV10": [-1.87, 0.59, 7.5, 8.5, 9.3], "optB88-vdW": [-1.75, 0.46, 8.8, 9.6, 10.2], "RPBE": [-2.02, 0.45, 9.0, 9.8, 10.3], "bonds_at_the_saddle": "C–C 1.93 Å", "log10_prefactor": 13.7}, {"step": "CHC(C)O* → CCO* + CH*", "times": "3", "rev-vdW-DF2": [-0.02, 0.92, 4.3, 5.9, 7.1], "r²SCAN+rVV10": [-0.06, 0.97, 3.8, 5.5, 6.7], "optB88-vdW": [0.04, 0.9, 4.4, 6.1, 7.2], "RPBE": [0.0, 0.91, 4.3, 5.9, 7.1], "bonds_at_the_saddle": "C–C 2.20 Å", "log10_prefactor": 14.0}, {"step": "CCO* → CO* + C*", "times": "3", "rev-vdW-DF2": [-1.06, 0.35, 9.6, 10.2, 10.7], "r²SCAN+rVV10": [-1.23, 0.32, 9.9, 10.5, 10.9], "optB88-vdW": [-1.14, 0.31, 10.0, 10.6, 11.0], "RPBE": [-1.28, 0.14, 11.8, 12.0, 12.2], "bonds_at_the_saddle": "C–C 1.76 Å", "log10_prefactor": 13.3}, {"step": "CO* → CO(g)", "times": "6", "rev-vdW-DF2": [2.45, 2.45, -9.7, -5.3, -2.3], "r²SCAN+rVV10": [2.71, 2.71, -12.5, -7.6, -4.2], "optB88-vdW": [2.4, 2.4, -9.1, -4.8, -1.9], "RPBE": [2.14, 2.14, -6.4, -2.6, 0.1], "log10_prefactor": 16.2}, {"step": "CH* → C* + H*", "times": "3/2", "rev-vdW-DF2": [0.05, 0.94, 4.4, 6.0, 7.1], "r²SCAN+rVV10": [-0.08, 0.89, 4.9, 6.4, 7.4], "optB88-vdW": [0.09, 0.99, 3.9, 5.5, 6.7], "RPBE": [0.12, 0.99, 3.9, 5.5, 6.7], "bonds_at_the_saddle": "C–H 1.51 Å", "log10_prefactor": 14.2}, {"step": "CH* + C* → CHC*", "times": "9/2", "rev-vdW-DF2": [-0.23, 1.12, 1.4, 3.5, 4.9], "r²SCAN+rVV10": [-0.16, 1.18, 0.8, 3.0, 4.5], "optB88-vdW": [-0.19, 1.12, 1.4, 3.4, 4.9], "RPBE": [-0.15, 1.17, 0.9, 3.0, 4.5], "bonds_at_the_saddle": "C–C 2.28 Å", "log10_prefactor": 13.3}, {"step": "CHC* → C2* + H*", "times": "9/2", "rev-vdW-DF2": [0.2, 1.07, 3.0, 4.9, 6.1], "r²SCAN+rVV10": [0.09, 1.04, 3.3, 5.1, 6.3], "optB88-vdW": [0.26, 1.13, 2.4, 4.3, 5.7], "RPBE": [0.26, 1.14, 2.4, 4.3, 5.6], "bonds_at_the_saddle": "C–H 1.53 Å", "log10_prefactor": 14.3}, {"step": "2 H* → H2*, with no saddle by assumption", "times": "21/2", "note": "Many starts of H2* fell apart as they relaxed on the learned potential PET-MAD, so the simulation lets it split and rejoin with no saddle, beside any path that has one. DFT didn't test that.", "reaction_energy_eV": {"rev-vdW-DF2": 1.48, "r²SCAN+rVV10": 1.76, "optB88-vdW": 1.35, "RPBE": 1.31}}, {"step": "H2* → H2(g)", "times": "21/2", "rev-vdW-DF2": [0.06, 0.06, 11.6, 11.6, 11.5], "r²SCAN+rVV10": [0.07, 0.07, 11.5, 11.5, 11.4], "optB88-vdW": [0.07, 0.07, 11.4, 11.4, 11.4], "RPBE": [-0.02, 0.0, 12.4, 12.2, 12.1], "log10_prefactor": 12.1}, {"step": "Ir* → Ir(s)", "values": "as above"}]}, "by_thermodynamics": {"about": "Each reactant's most favourable overall reaction by itself or with the film, whatever its rate, among the calculated solids and this network's gases, by rev-vdW-DF2's free energy at 300 °C.", "Ir(acac)3": {"reaction": "Ir(acac)3(g) → Ir(s) + 27/4 C(s) + 3 CO2(g) + 21/4 CH4(g)", "electronic energy, and free energy at 200, 300 and 400 °C with each gas at 1 bar, in eV": {"rev-vdW-DF2": [-4.68, -9.81, -10.78, -11.72], "r²SCAN+rVV10": [-4.52, -9.65, -10.61, -11.55], "optB88-vdW": [-4.56, -9.69, -10.65, -11.59], "RPBE": [-5.51, -10.64, -11.61, -12.55]}, "agreement": "The functionals agree on the sign at 300 °C, where they differ by up to 1.00 eV, or 9% of its mean size."}, "SiH4": {"reaction": "3 Ir(s) + SiH4(g) → Ir3Si(s) + 2 H2(g)", "electronic energy, and free energy at 200, 300 and 400 °C with each gas at 1 bar, in eV": {"rev-vdW-DF2": [-1.64, -2.15, -2.25, -2.35], "r²SCAN+rVV10": [-1.76, -2.28, -2.37, -2.47], "optB88-vdW": [-1.45, -1.97, -2.06, -2.16], "RPBE": [-1.46, -1.98, -2.08, -2.18]}, "agreement": "The functionals agree on the sign at 300 °C, where they differ by up to 0.31 eV, or 14% of its mean size."}}, "decomposition_in_the_gas": {"method": "Single points in Gaussian bases in our DFT code, on PBE0-D3(BJ) structures, for the single steps that a search with the learned potential OrbMol-v2 found likeliest. Saddles have transition-state theory's rates, and bonds that break without one a ceiling, from rejoining at every collision. The rates are for 10 Pa of the vapour in 100 Pa of N2, and are forward ones alone, so less is lost where the products rejoin. Surfaces, chains and routes of several steps aren't counted, and can be far faster. Against 5 measured rates of silanes' and aluminium alkyls' eliminations at high pressure, the rates were off by a mean factor of 18.1 in ωB97M-V, 19.8 in PBE0-D3(BJ) and 86.0 in r²SCAN-D4. As free-energy barriers, in ωB97M-V, 8 differences between them of over 0.2 eV (0.68 on average) were 29% off, and 100% had the right sign. So ωB97M-V missed our pass mark (tenfold, with differences under 50% off and 85% right in sign). No transition metal's rate was checked, nor the slowing at low pressure. These rates aren't in the simulation.", "Ir(acac)3": {"fastest_at_400_°C": "Ir(acac)3 → Ir(acac)2 + acac", "log10 of a ceiling on the calculated channels' forward rate per second at 200, 300 and 400 °C": {"ωB97M-V": [-12.3, -6.2, -2.0], "PBE0-D3(BJ)": [-11.5, -5.6, -1.4], "r²SCAN-D4": [-12.6, -6.5, -2.2], "ωB97M(2)": [-14.3, -7.9, -3.4]}}, "SiH4": {"fastest_at_400_°C": "SiH4 → SiH2 + H2", "doubts": ["This molecule is one of the check's. At 837 °C and high pressure, ωB97M-V's rate for single molecules is 7.4 times too slow."], "log10 of the calculated channels' forward rate per second at 200, 300 and 400 °C": {"ωB97M-V": [-13.9, -9.4, -6.3], "PBE0-D3(BJ)": [-14.8, -10.2, -6.9], "r²SCAN-D4": [-15.2, -10.5, -7.2], "ωB97M(2)": [-14.9, -10.2, -7.0], "CCSD(T)": [-14.4, -9.8, -6.7]}}}}, "simulated_growth": {"about": "Simulated every 25 °C. Growth is the metal's atoms a nm² in the last cycle, and counts from 0.15. It's unlimited, as in chemical vapour deposition, if it's over 30 or if a dose of the precursor by itself still deposits over a quarter as much after 200 to 1,900 s of it, on the shared steps, which lack any traps or routes that this cycle's add. That deposit may then still be changing, by tenfold or more. What one reactant deposits otherwise is named at about that share, and etching is a net loss of the metal. Such rates assume an endless supply of gas. Self-limited growth needn't be saturated, since the cycle may clear the residues that stop a reactant by itself. A window is where growth is self-limited, the metal's share of the deposit is within 9 at.% of the film's, the precursor doesn't go on depositing with its residues, and no foreign solid is named. One is named only if it's favoured at the end of every dose (in unlimited growth, of the precursor's), among the elements and the incomplete set of compounds, nearly all binary, that were calculated. The face also has to hold over one atom a nm² of each of its foreign elements, even if only in whole ligands, so a solid may be favoured within a window too. Of several, the one that gains most for each of its atoms is named, though another may be more stable. All four functionals put every checked deposition from a halide, a carbonyl or RuO4 too far uphill, by about half of its enthalpy's mean size, so a lack of growth, or etching, may be false even where they agree.", "doubt": "In the model all sites are alike, and each fragment and top has the best place that was found, so on this face every site can act as the step's edge, and the terraces have no paths of their own. The precursor's carbon has no sink in the model's main runs, so any that stays shuts the face, and limits the growth by assumption. A lack of deposition by the precursor alone, or a window's upper end, is therefore no sign that it's stable. In the other limit, if its carbon can also become graphite with no barrier, which may be too easy, the precursor alone first goes on depositing at 250 °C in rev-vdW-DF2. Only bare C atoms and chains become graphite, so any other fragments can jam the face, and delay that by over 100 K.", "rev-vdW-DF2": {"outcomes": {"50 °C": "no growth of Ir, with solid SiC favoured", "75 to 100 °C": "no growth of Ir, with solid Ir3Si4 favoured", "125 °C": "no growth of Ir, with solid Ir3Si5 favoured", "150 to 175 °C": "no growth of Ir, with solid Ir3Si4 favoured", "200 to 650 °C": "no growth of Ir, with solid Ir3Si5 favoured"}, "°C": [100, 150, 200, 250, 300, 350, 400], "Ir in a cycle": [0, 0, 0, 0, 0, 0, 0], "Ir from the precursor alone, with no sink for its carbon": [0, 0, 0, 0, 0, 0, 0], "Ir from the precursor alone, if its residues can form solids, and its carbon graphite, with no barrier": [0, 0, 0.024, 0.55, 4.5, 26, 120], "C left in broken ligands by its first dose": [14, 14, 12, 8.1, 7.8, 7.7, 7.5], "at_400_°C_where_the_cycles_give_no_growth": {"left_on_each_nm2": {"Si*": 17, "C2*": 4.4}, "most_limiting_step": "The face is still slowly filling with C, of which the doses remove less than they bring."}}, "r²SCAN+rVV10": {"outcomes": {"50 to 75 °C": "no growth of Ir, with solid SiC favoured", "100 to 200 °C": "no growth of Ir, with solid Ir3Si4 favoured", "225 to 650 °C": "no growth of Ir, with solid Ir3Si5 favoured"}, "°C": [100, 150, 200, 250, 300, 350, 400], "Ir in a cycle": [0, 0, 0, 0, 0, 0, 0], "Ir from the precursor alone, with no sink for its carbon": [0, 0, 0, 0, 0, 0, 0], "Ir from the precursor alone, if its residues can form solids, and its carbon graphite, with no barrier": [0, 0, 0.011, 0.15, 1.6, 13, 79], "C left in broken ligands by its first dose": [12, 14, 14, 12, 9.7, 11, 11], "at_400_°C_where_the_cycles_give_no_growth": {"left_on_each_nm2": {"Si*": 17, "C2*": 5.5}, "most_limiting_step": "The face is still slowly filling with C, of which the doses remove less than they bring."}}, "optB88-vdW": {"outcomes": {"50 to 275 °C": "no growth of Ir, with solid SiC favoured", "300 to 400 °C": "no growth of Ir, with solid Ir3Si4 favoured", "425 to 650 °C": "no growth of Ir, with solid Ir3Si5 favoured"}, "°C": [100, 150, 200, 250, 300, 350, 400], "Ir in a cycle": [0, 0, 0, 0, 0, 0, 0], "Ir from the precursor alone, with no sink for its carbon": [0, 0, 0, 0, 0, 0, 0], "Ir from the precursor alone, if its residues can form solids, and its carbon graphite, with no barrier": [0, 0.0056, 0.042, 0.84, 7.5, 50, 230], "C left in broken ligands by its first dose": [14, 14, 12, 8.3, 8.0, 7.7, 7.4], "at_400_°C_where_the_cycles_give_no_growth": {"left_on_each_nm2": {"Si*": 17, "C2*": 4.5}, "most_limiting_step": "The face is still slowly filling with C, of which the doses remove less than they bring."}}, "RPBE": {"outcomes": {"50 °C": "no growth of Ir, with solid Ir3Si4 favoured", "75 °C": "no growth of Ir, with solid Ir4Si5 favoured", "100 °C": "no growth of Ir, with solid Ir3Si4 favoured", "125 °C": "no growth of Ir, with solid Ir4Si5 favoured", "150 to 475 °C": "no growth of Ir, with solid Ir3Si4 favoured", "500 °C": "no growth of Ir, with solid Ir3Si5 favoured", "525 °C": "no growth of Ir, with solid Ir3Si4 favoured", "550 to 575 °C": "no growth of Ir, with solid Ir3Si5 favoured", "600 °C": "no growth of Ir, with solid Ir3Si4 favoured", "625 °C": "no growth of Ir, with solid Ir3Si5 favoured", "650 °C": "no growth of Ir, with solid Ir3Si4 favoured"}, "°C": [100, 150, 200, 250, 300, 350, 400], "Ir in a cycle": [0, 0, 0, 0, 0, 0, 0], "Ir from the precursor alone, with no sink for its carbon": [0, 0, 0, 0, 0, 0, 0], "Ir from the precursor alone, if its residues can form solids, and its carbon graphite, with no barrier": [0, 0, 0, 0, 0, 0, 0], "C left in broken ligands by its first dose": [0, 0, 0, 0, 0, 0, 0], "at_400_°C_where_the_cycles_give_no_growth": {"left_on_each_nm2": {"Si*": 16}}}, "rev-vdW-DF2, if every adsorbate crowds every other": {"50 to 200 °C": "no growth of Ir, with solid C favoured", "225 to 650 °C": "no growth of Ir, with solid IrSi favoured"}}, "one_simulated_cycle": {"about": "Cycle 100 of rev-vdW-DF2's simulation at 400 °C, on each nm². Only the largest amounts are given.", "doses": [{"dose": "Ir(acac)3", "gases_given_off_less_taken_up": {}, "left_after_its_purge": {"Si*": 17, "C2*": 4.4}}, {"dose": "SiH4", "gases_given_off_less_taken_up": {}, "left_after_its_purge": {"Si*": 17, "C2*": 4.4}}]}, "simulated_window_up_to_400_°C": {"rev-vdW-DF2": "none", "r²SCAN+rVV10": "none", "optB88-vdW": "none", "RPBE": "none", "agreement": "No functional has one.", "rev-vdW-DF2, if every adsorbate crowds every other": "none"}}